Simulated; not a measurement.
{"formula": "YCu", "space_group": "Pnma", "property": "electric field gradients and quadrupole couplings", "method": {"name": "r²SCAN", "program": "dft", "known_error": "In our tests on 74 crystals, 83 quadrupole couplings of various elements lay typically 10% from the measured ones, and within 25% four times in five, though small ones can be far off."}, "notes": ["The gradients are for atoms at rest. Vzz is the tensor's principal value of largest size. A coupling is the size of eQVzz/h, for the isotope's tabulated quadrupole moment Q (Stone, IAEA, INDC(NDS)-0833, 2021)."], "caution": "Some of these results are doubtful; see the notes after them.", "structure": {"cell": {"a": 7.19, "b": 4.484, "c": 5.33}, "sites": [["Y", "4c", 0.181, 0.25, 0.1324], ["Cu", "4c", 0.031, 0.25, 0.6219]], "relaxed_in": "r²SCAN", "starting_structure": "a calculated one from the Open Quantum Materials Database"}, "values": {"sites": {"Y": {"Vzz_1e21_V_per_m2": 5.68, "asymmetry": 0.3}, "Cu": {"Vzz_1e21_V_per_m2": -5.93, "asymmetry": 0.22, "Vzz_axis": "along b", "isotope": "63Cu", "quadrupole_coupling_size_MHz": 31.5, "highest_NQR_line_MHz": 15.9}}}, "ground_state": {"method": "r²SCAN", "program": "dft", "energy_above_hull_meV_per_atom": 0, "magnetic_order": "none"}, "notes_on_the_results": {"notes": ["By Löwdin's projections, Cu's d orbitals hold 9.70 electrons, and dxy + dx²−y² − (dxz + dyz)/2 − dz² is 0.00, with z along the axis of Vzz. These counts move charge from anions to cations, so they compare only between sites with like neighbours, and to about 0.03 electron. A positive imbalance makes Vzz more positive, but uneven p orbitals, which aren't counted, often outweigh it.", "At Y, a coarser mesh of k-points may change the gradient by up to a quarter, or by 0.04 × 10²¹ V/m² where it is small."]}, "run_times": {"this_property": ["r²SCAN single point with electric field gradients, 2 runs (8 atoms): 22 s (1,080 k-points) and 27 s (2,288 k-points) on 16 vCPUs (Intel Xeon).", "r²SCAN single point (8 atoms, 480 k-points): 18 s on 4 vCPUs (AMD EPYC).", "Together these used 14 vCPU-minutes."]}}